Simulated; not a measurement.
{"formula": "Ba3Ta5O15", "space_group": "P4/mbm", "property": "core-level shift in X-ray photoemission", "of": {"line": "Ba 3d", "reference": "barium, in space group 229"}, "method": {"name": "r²SCAN without spin–orbit coupling, with a core electron lifted to the Fermi level on one atom in a supercell of 92 atoms, and the valence electrons relaxed (ΔSCF). Our own script subtracts the reference crystal's result", "program": "VASP 6.6.1", "known_error": "In our tests on 43 lines of metals it missed the measured shifts by 0.3 eV on average, and Pd's and Pt's in intermetallics were about 0.6 too high."}, "notes": ["The sites of Ba are numbered as the structure lists them, and a value without a site is the mean over its atoms.", "A positive shift is a higher binding energy than the reference's. The initial-state part is from the level's depth in the ground state, and the screening part is positive where the hole is screened less well than in the reference. Satellites, vibrations and surfaces are left out.", "The level's depth is from the crystal's own cell, and the screening part from two runs of the supercell with the same settings, with the hole and without. There the hole's atom is a species of its own, and the others may have softer PAW files.", "The reference was calculated at its measured structure."], "caution": "The crystal's structure or ground state is in some doubt; see the notes after the results.", "values": {"binding_energy_from_the_fermi_level_eV": 781.22, "binding_energy_shift_eV": 0.72, "initial_state_part_eV": -0.79, "screening_part_eV": 1.51, "binding_energy_from_the_fermi_level_by_site_eV": {"Ba1": 780.1, "Ba2": 781.78}, "binding_energy_shift_by_site_eV": {"Ba1": -0.4, "Ba2": 1.28}, "initial_state_part_by_site_eV": {"Ba1": -1.82, "Ba2": -0.27}, "screening_part_by_site_eV": {"Ba1": 1.42, "Ba2": 1.55}, "counted_from": "the Fermi level", "reference_counted_from": "the Fermi level"}, "structure": {"cell": {"a": 12.636, "c": 3.982}, "sites": [["Ba", "2a", 0, 0, 0], ["Ba", "4g", 0.1693, 0.6693, 0], ["Ta", "2c", 0, 0.5, 0.5], ["Ta", "8j", 0.0766, 0.2131, 0.5], ["O", "2d", 0, 0.5, 0], ["O", "4h", 0.2813, 0.7813, 0.5], ["O", "8i", 0.0779, 0.2084, 0], ["O", "8j", 0.0067, 0.6563, 0.5], ["O", "8j", 0.0683, 0.8595, 0.5]], "relaxed_in": "r²SCAN", "starting_structure": "a calculated one from the Materials Project"}, "ground_state": {"method": "r²SCAN", "program": "our DFT code", "energy_above_hull_meV_per_atom": 0, "magnetic_order": "none"}, "notes_on_the_results": {"notes": ["The remaining notes are on the crystal's structure and ground state.", "The ground state's Fermi level lies about 0.5 eV above a gap of about 3.0 eV, with 2 electrons between them for every 46 atoms. A functional without exact exchange, or a high symmetry, can spread out a carrier that the real crystal traps."]}, "run_times": {"this_property": ["VASP, r²SCAN ground state with its core levels, 2 runs: 29 s (1 atom, 15×15×15 k-mesh) and 14 min (46 atoms, 144 k-points) on 16 vCPUs (Intel Xeon).", "VASP, r²SCAN ΔSCF core-level binding energy from a ground state and a core-hole run, 3 runs: from 5.8 min (27 atoms, 3×3×3 k-mesh) to 31 min (92 atoms, 24 k-points) on 16 vCPUs (AMD EPYC), summing to 59 min.", "Together these used 20 vCPU-hours.", "Its runs, timed or not, include those on its reference."]}}